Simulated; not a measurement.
{"formula": "BiCu3S3", "space_group": "P2_12_12_1", "property": "an insulator's quasiparticle gap, as photoemission measures it", "method": {"name": "G₀W₀, starting from the crystal as relaxed in r²SCAN", "program": "dft", "settings": {"start": "r²SCAN"}, "as_run": ["G₀W₀ from r²SCAN, by the DFT code, on the structure that r²SCAN relaxed in the DFT code, with the screening's full dependence on frequency and without spin–orbit coupling or phonons."], "by_quantity": ["band gap, least direct gap: G₀W₀ from r²SCAN"], "in_general": "One step of many-body perturbation theory corrects a starting functional's band edges for screened exchange and correlation. Excitons, phonons and spin–orbit coupling, which usually lower absorption edges, are left out. Started from r²SCAN it averaged 0.1 eV above 24 simple solids' measured gaps, and started from HSE06 0.3, scattering by 0.2. Those tests extrapolated the basis, where this calculation takes the DFT code's correction for it, and their errors needn't hold where compact d or f levels form a band edge. The DFT code calculates the quasiparticle levels. Our own scripts extrapolate them in k-points, apply the DFT code's correction for the incomplete basis, interpolate the corrections onto the crystal's denser bands, and for heavy atoms may estimate spin–orbit coupling from its effect in r²SCAN."}, "notes": ["G₀W₀ from r²SCAN, by the DFT code, on the structure that r²SCAN relaxed in the DFT code, with the screening's full dependence on frequency and without spin–orbit coupling or phonons."], "caution": "Some of these results are doubtful; see the notes after them.", "values": {"band_gap_by_G₀W₀_from_r²SCAN_in_eV": 1.6, "least_direct_gap_by_G₀W₀_from_r²SCAN_in_eV": 1.73, "excess_of_the_least_direct_gap_over_the_band_gap_by_G₀W₀_from_r²SCAN_in_eV": 0.13}, "structure": {"cell": {"a": 6.659, "b": 7.73, "c": 10.46}, "sites": [["Bi", "4a", 0.1232, 0.1961, 0.263], ["Cu", "4a", 0.0256, 0.5599, 0.5417], ["Cu", "4a", 0.0645, 0.1734, 0.5962], ["Cu", "4a", 0.1282, 0.3637, 0.9145], ["S", "4a", 0.0932, 0.8088, 0.4271], ["S", "4a", 0.1019, 0.8271, 0.0585], ["S", "4a", 0.118, 0.5514, 0.7491]], "relaxed_in": "r²SCAN", "starting_structure": "a measured one from the Crystallography Open Database"}, "notes_on_the_results": {"notes": ["Band gap by G₀W₀: 1.60 eV, indirect, from Γ to the zone-boundary point k = (0.5, 0, 0.5). The least direct gap is 1.73 eV, at a point near k = (0, 0.19, 0). Here k is in the reciprocal axes of the conventional cell.", "In r²SCAN, G₀W₀'s two edge states lie 1.00 eV apart. With bare exact exchange in place of r²SCAN's exchange and correlation they would lie 9.2 eV apart, so screening takes back 7.6 eV. The quasiparticles' weights Z are 0.70 at the top and 0.77 at the bottom.", "Convergence: 16 k-points, with the screening and the empty bands cut off at 100 eV, give an unconverged 1.17 eV between the final edge states. Extrapolating the mesh, from 4 and 16 points, changes that by −0.01 eV. The DFT code's own correction for the incomplete basis, taken from two further runs on that finer mesh, one without it and one with it and with the program's own choice of bands and screening cutoff, changes those states' separation by +0.43 eV. The numerical error is about ±0.25 eV, mostly from the basis. That error's share from the basis isn't measured for this crystal, but is taken as 40% of the correction, and at least 0.25 eV.", "The compact d levels of Cu converge very slowly with the basis in GW, so where they form a band edge, the gap rests on the DFT code's correction for that basis, and may be off by a few tenths of an eV. Spin–orbit coupling narrows r²SCAN's gap by 0.39 eV. Its effect varies with k, and applied point by point it would leave G₀W₀ with about 1.23 eV."], "on_the_method": {"caveats": ["The compact d levels of Cu converge very slowly with the basis in GW, so where they form a band edge, the gap rests on the DFT code's correction for that basis, and may be off by a few tenths of an eV.", "The numerical error is about ±0.25 eV, mostly from the basis. That error's share from the basis isn't measured for this crystal, but is taken as 40% of the correction, and at least 0.25 eV."], "uncertainty_of_the_calculation": {"band gap": "0.25 eV"}}}, "run_times": {"this_calculation": ["G₀W₀@r²SCAN quasiparticle energies with their ground state (28 atoms, 4 k-points, 1,403 bands, 100 eV screening cutoff): 2.0 min on 4 vCPUs (AMD EPYC).", "G₀W₀@r²SCAN quasiparticle energies with their ground state (28 atoms, 16 k-points, 1,403 bands, 100 eV screening cutoff): 2.1 min on 60 vCPUs (AMD EPYC).", "G₀W₀@r²SCAN quasiparticle energies without the basis correction, with their ground state (28 atoms, 16 k-points, 1,403 bands, 100 eV screening cutoff): 12 min on 16 vCPUs (Intel Xeon).", "G₀W₀@r²SCAN quasiparticle energies with the basis correction, with their ground state (28 atoms, 16 k-points, 890 bands, 100 eV screening cutoff): 7.2 min on 16 vCPUs (Intel Xeon).", "r²SCAN single point with band energies, 2 runs (28 atoms, 54 k-points, bands at 2 k-points): 14 to 35 s each on 16 vCPUs.", "r²SCAN+SOC single point with band energies (28 atoms, 36 k-points, with a search for the band edges over many further k-points): 2.2 min on 16 vCPUs (AMD EPYC).", "Together these used 8.3 vCPU-hours."]}}